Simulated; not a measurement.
{"formula": "SrNiC2", "space_group": "Amm2", "property": "dielectric response", "method": {"name": "r²SCAN perturbation theory, at 0 K", "program": "dft", "known_error": "In our tests against measurements, in r²SCAN, electronic permittivities over 5, in transition metals' compounds, were typically 16% too high (12 crystals), and static ones under 20 in those compounds were 13% off (10, mostly measured at room temperature)."}, "notes": ["The indices and the reflectance, at normal incidence, hold well below the gap and above the vibrations, and the polarisability is by Clausius and Mossotti's relation. A single permittivity is a mean over directions, and the single index and the reflectance follow from the mean electronic permittivity. The principal indices are listed lowest first, and the birefringence is their spread.", "Tensors have x along a and y in the plane of a and b, and a Born tensor is that of the atom at its site's listed position, with a row for each direction of the field.", "The listed frequencies are harmonic, at Γ and transverse, with each degenerate set given once. Stability away from Γ wasn't calculated.", "The static permittivity is for a cell that keeps its shape, so it leaves out any part from a piezoelectric strain.", "The remaining notes are on the crystal's structure and ground state.", "In an intermetallic compound, boride, carbide or silicide of a transition metal, the gap in r²SCAN can be too wide as well as too narrow."], "caution": "Some of these results are doubtful; see the notes after them.", "values": {"static_permittivity": 16.1, "electronic_permittivity": 10.9, "ionic_permittivity": 5.17, "refractive_index": 3.3, "principal_refractive_indices": [2.793, 3.413, 3.648], "birefringence": 0.856, "reflectance_below_the_gap": 0.287, "electronic_polarisability_Å3_per_formula_unit": 10.3, "static_permittivity_tensor": [[14.3, 0, 0], [0, 16.3, 0], [0, 0, 17.7]], "electronic_permittivity_tensor": [[7.8, 0, 0], [0, 11.6, 0], [0, 0, 13.3]], "born_charges_e": [{"site": "Sr", "mean": 2.66, "tensor": [[3.34, 0, 0], [0, 2.47, 0], [0, 0, 2.17]]}, {"site": "Ni", "mean": -1.9, "tensor": [[-1.4, 0, 0], [0, -1.84, 0], [0, 0, -2.46]]}, {"site": "C", "mean": -0.38, "tensor": [[-0.97, 0, 0], [0, -0.31, 0.8], [0, -0.43, 0.14]]}], "infrared_active_frequencies_cm-1": [163, 164, 177, 402, 453, 458, 565, 1518], "permittivity_that_each_adds": [1.41, 1.43, 1.97, 0.19, 0.0, 0.05, 0.11, 0.0], "other_optical_frequencies_cm-1": [450], "highest_polar_longitudinal_frequency_cm-1": 1519}, "structure": {"cell": {"a": 4.01, "b": 4.573, "c": 6.119}, "sites": [["Sr", "2a", 0, 0, 0], ["Ni", "2b", 0.5, 0, 0.3805], ["C", "4e", 0.5, 0.1452, 0.6871]], "relaxed_in": "r²SCAN", "starting_structure": "a calculated one from the Alexandria database"}, "ground_state": {"method": "r²SCAN", "program": "dft", "energy_above_hull_meV_per_atom": 0, "magnetic_order": "none"}, "notes_on_the_results": {"notes": ["The k-mesh may be coarse for the vibrations. It wasn't refined further, since a small error in their forces would change the static permittivity by under 4%.", "The least direct gap is only 0.48 eV in r²SCAN, whose gaps are usually too narrow, so the electronic permittivity and the figures that grow with it may be too large. In our tests r²SCAN's ε∞ was 7% above measurement in GaAs, but 29% in Cu₂O, whose band edge has d states.", "Of the 5.17 that the ions add to the mean permittivity, 1.97 comes from the vibration at 177 cm⁻¹ (kinetic energy 48% Ni and 47% Sr), 1.43 from that at 164 cm⁻¹ (48% Sr, 42% Ni and 10% C) and 1.41 from that at 163 cm⁻¹ (48% Sr and 44% Ni). The polar vibrations' mean frequency, weighted by what each adds and taken over inverse squares, is 174 cm⁻¹.", "The lowest optical vibration's kinetic energy is 48% Sr and 44% Ni, and the highest one's 100% C.", "With so narrow a gap the electronic permittivity can be far off."]}, "run_times": {"this_property": ["r²SCAN DFPT Γ-point phonons, permittivity and Born charges with their ground state (4 atoms, 640 k-points, further k-points of its own for the field's response): 45 s on 16 vCPUs (Intel Xeon)."]}}